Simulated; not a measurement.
{"formula": "CaMg3(CO3)4", "space_group": "R32", "property": "surface energy and band edges", "of": {"face": "(1 0 -1 1)", "terminations": ["O, with O at 0.09 Å and Mg at 0.52 Å beneath it as cut", "O, with O at 0.58 Å and C at 0.84 Å beneath it as cut"]}, "method": {"name": "r²SCAN on a slab, with HSE06 for the band edges that are marked so", "program": "dft", "known_error": "In our tests on ten faces, ionisation energies were on average 0.4 eV off in HSE06 and 0.8 in r²SCAN, and up to 1.1 and 1.7 too low (MgO), and seven faces' affinities 0.3 and 0.4 eV off on average, and up to 0.9 and 1.2; the surface energy is untested."}, "notes": ["The band edges are the crystal's own, and leave out the face's states in the gap, which either side may hold.", "The cut breaks 8.4 Mg–O (2.03 to 2.10 Å) and 2.8 Ca–O (2.40 Å) bonds per nm², for the two new faces together.", "The slab's two sides differ, so its energy and stress are their means, and any pair of numbers is in the order of the terminations.", "The slab is bare and stoichiometric. A learned potential (PET-OMat) chose its cut and starting positions, from which r²SCAN relaxed it, with its middle held. A reconstruction may have been missed.", "The remaining notes are on the crystal's structure and ground state.", "The gap in r²SCAN is typically 20 to 30% too narrow, by our tests."], "structure": {"cell": {"a": 9.507, "c": 7.773}, "sites": [["Ca", "3a", 0, 0, 0], ["Mg", "9d", 0.5438, 0, 0], ["C", "3b", 0, 0, 0.5], ["C", "9e", 0.4553, 0, 0.5], ["O", "9e", 0.5909, 0, 0.5], ["O", "9e", 0.8649, 0, 0.5], ["O", "18f", 0.0106, 0.2088, 0.1826]], "relaxed_in": "r²SCAN", "starting_structure": "a measured one from the Crystallography Open Database", "slab": {"atoms": 60, "thickness_A": 17.0, "surface_cell": {"a": 6.07, "b": 6.07, "gamma": 103.1}}}, "values": {"mean_surface_energy_J_per_m2": 0.59, "ionisation_energy_eV": [7.15, 7.03], "electron_affinity_eV": [1.46, 1.35], "ionisation_energy_hse06_eV": [8.11, 7.98], "electron_affinity_hse06_eV": [1.07, 0.95], "filled_surface_states_above_valence_top_eV": 0.49, "mean_tensile_surface_stress_averaged_over_directions_N_per_m": 1.5, "outer_atoms_move_out_from_slab_middle_A": [{"O": -0.06}, {"O": 0.01}]}, "ground_state": {"method": "r²SCAN", "program": "dft", "energy_above_hull_meV_per_atom": 5, "magnetic_order": "none"}, "run_times": {"this_property": ["The learned potential PET-OMat, first guess at the structure, which DFT may not use (20 atoms): 13 s on 4 vCPUs (AMD EPYC).", "The learned potential PET-OMat, screening and relaxations of candidate slabs, 3 runs (at most 128 atoms): from 4.8 min (1 face) to 17 min (12 faces) on 16 vCPUs (AMD EPYC), summing to 28 min.", "r²SCAN single point, 13 runs (cell with vacuum): from 18 s (100 atoms, 2 k-points) to 2.1 min (160 atoms, 8 k-points) on 16 vCPUs (AMD EPYC), summing to 13 min.", "r²SCAN single point, 5 runs: from 19 s (20 atoms, 80 k-points) to 98 s (60 atoms, 4 k-points, cell with vacuum) on 4 vCPUs (AMD EPYC), summing to 3.5 min.", "r²SCAN relaxation in a fixed cell, 8 runs (cell with vacuum): from 23 s (40 atoms, 9 k-points, 5 steps) to 2.5 min (160 atoms, 6 k-points, 6 steps) on 16 vCPUs (AMD EPYC), summing to 9.6 min.", "r²SCAN single point with band energies, 4 runs (cell with vacuum): from 61 s (60 atoms, 16 k-points, bands at 20 k-points) to 4.8 min (160 atoms, 8 k-points, bands at 17 k-points) on 16 vCPUs (AMD EPYC), summing to 12 min.", "r²SCAN single point with band energies, 2 runs (20 atoms, bands at 1 k-point): 10 s (3×3×3 k-mesh) and 13 s (54 k-points) on 4 vCPUs (AMD EPYC).", "HSE06 single point with band energies (20 atoms, 3×3×3 k-mesh, bands at 4 k-points): 28 s on 16 vCPUs (AMD EPYC).", "HSE06 single point, 4 runs (cell with vacuum): from 4.2 min (40 atoms, 4 k-points) to 32 min (100 atoms, 2 k-points) on 16 vCPUs (AMD EPYC), summing to 63 min.", "Together these used 34 vCPU-hours.", "These runs were for 4 cuts of its faces together."]}}